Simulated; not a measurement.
{"formula": "La3ReO8", "space_group": "Cmcm", "property": "electronic permittivity and Born charges", "method": {"name": "HSE06 perturbation theory, with the ions held, on the structure from r²SCAN", "program": "dft", "known_error": "In our tests of HSE06 on 19 crystals without moments, the electronic permittivity was typically 2% from the measured one, and at worst 35% too low."}, "notes": ["The indices and the reflectance, at normal incidence, hold well below the gap and above the vibrations, and the polarisability is by Clausius and Mossotti's relation. A single permittivity is a mean over directions, and the single index and the reflectance follow from the mean electronic permittivity. The principal indices are listed lowest first, and the birefringence is their spread.", "Tensors have x along a and y in the plane of a and b, and a Born tensor is that of the atom at its site's listed position, with a row for each direction of the field. An element's sites are numbered in the structure's order.", "The values leave out spin–orbit coupling.", "The remaining notes are on the crystal's structure and ground state.", "The gap in r²SCAN is typically 20 to 30% too narrow, by our tests."], "caution": "Some of these results are doubtful; see the notes after them.", "values": {"electronic_permittivity": 4.76, "refractive_index": 2.18, "principal_refractive_indices": [2.163, 2.188, 2.196], "birefringence": 0.033, "reflectance_below_the_gap": 0.138, "electronic_polarisability_Å3_per_formula_unit": 22.4, "electronic_permittivity_tensor": [[4.79, 0, 0], [0, 4.68, 0], [0, 0, 4.82]], "born_charges_e": [{"site": "La1", "mean": 4.5, "tensor": [[4.98, 0, 0], [0, 4.12, 0], [0, 0, 4.4]]}, {"site": "La2", "mean": 4.36, "tensor": [[4.3, 0.06, 0], [-0.23, 4.49, 0], [0, 0, 4.29]]}, {"site": "Re", "mean": 8.19, "tensor": [[8.2, 0, 0], [0, 7.94, 0], [0, 0, 8.43]]}, {"site": "O1", "mean": -2.47, "tensor": [[-1.63, 0, 0], [0, -4.65, 0], [0, 0, -1.13]]}, {"site": "O2", "mean": -2.62, "tensor": [[-2.44, 0, 0], [0, -3.93, 0], [0, 0, -1.49]]}, {"site": "O3", "mean": -2.77, "tensor": [[-2.3, 0, 0], [0, -2.74, 0.49], [0, 0.52, -3.25]]}, {"site": "O4", "mean": -2.78, "tensor": [[-2.05, 0, 0], [0, -1.57, -0.23], [0, 0.13, -4.73]]}, {"site": "O5", "mean": -2.61, "tensor": [[-4.5, -0.32, 0], [-0.14, -1.92, 0], [0, 0, -1.42]]}]}, "structure": {"cell": {"a": 8.69, "b": 12.465, "c": 6.23}, "sites": [["La", "4c", 0, 0.1027, 0.25], ["La", "8g", 0.2238, 0.3847, 0.25], ["Re", "4c", 0, 0.6803, 0.25], ["O", "4c", 0, 0.5345, 0.25], ["O", "4c", 0, 0.8365, 0.25], ["O", "8e", 0.1641, 0, 0], ["O", "8f", 0, 0.3042, 0.0472], ["O", "8g", 0.217, 0.6877, 0.25]], "relaxed_in": "r²SCAN", "starting_structure": "a calculated one from the Materials Project"}, "ground_state": {"method": "r²SCAN", "program": "dft", "energy_above_hull_meV_per_atom": 17, "magnetic_order": "none"}, "notes_on_the_results": {"notes": ["The structure's stability wasn't tested in HSE06. In r²SCAN a vibration at Γ is imaginary, at 87i cm⁻¹.", "The remaining notes are on the crystal's structure and ground state.", "The crystal's relaxation began in space group P2_1/m with 24 atoms in the primitive cell, and ended within 0.03 Å of the higher symmetry of space group Cmcm.", "The crystal lies 17 meV per atom above another structure of this formula, one built by analogy with a form of Pr₃ReO₈, in space group P2_1/c."]}, "run_times": {"this_property": ["HSE06 single point (24 atoms, 18 k-points): 22 s on 16 vCPUs (AMD EPYC).", "HSE06 DFPT permittivity and Born charges with their ground state (24 atoms, 18 k-points, further k-points of its own for the field's response): 1.7 min on 32 vCPUs (AMD EPYC).", "Together these used 59 vCPU-minutes."]}}